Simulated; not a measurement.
{"formula": "LuTe", "space_group": "Fm-3m", "property": "relaxed structure and formation energy", "method": {"name": "r²SCAN+rVV10", "program": "our DFT code", "known_error": "On compounds with a large volume per atom in our tests, it missed measured formation enthalpies by 0.06 eV per atom and volumes by 1.7% on average. Its competing phases and elements may have used any of our builds. Put on one zero, their energies agreed within 0.13 meV per atom in nine of ten, but about one magnetic run in fifty ended in another state."}, "notes": ["A learned potential took the relaxation's first steps, and DFT finished it. No distortion of lower symmetry was looked for, except any that an order of spins or orbitals brings, so the crystal may be unstable against one.", "The values with spin–orbit coupling rest on a further run, with no atom moved. All the others leave it out. In our tests on six compounds, our DFT code and VASP differed by 0.01 eV per atom on average in the coupling's effect on the formation energy.", "The hull is built from a list of measured and predicted phases of these elements, in the same method. Most of those were relaxed by a learned potential and then loosely by DFT, which in a few left the potential's cell as it was.", "The states at the Fermi level are averaged over about 0.1 eV.", "The formation energy is relative to hcp Lu (ferromagnetic in r²SCAN+rVV10, unlike the real metal; the moments lower that metal by about 25 meV per Lu atom) and trigonal Te.", "A real form can lie above another if it is made at high pressure or temperature. DFT can also misrank two forms, as r²SCAN puts rutile above anatase, and hcp Co above bcc."], "values": {"formation_energy_eV_per_atom": -1.262, "energy_above_hull_meV_per_atom": 68, "cohesive_energy_eV_per_atom": 4.81, "band_gap_eV": 0.0, "states_at_fermi_level_per_eV_per_atom": 0.53, "unenhanced_sommerfeld_coefficient_mJ_per_K2_per_mol_of_atoms": 1.24, "density_g_per_cm3": 9.35, "volume_Å3_per_atom": 26.87, "magnetic_order": "none", "formation_energy_with_spin_orbit_eV_per_atom": -1.248, "band_gap_with_spin_orbit_eV": 0.0, "states_at_fermi_level_with_spin_orbit_per_eV_per_atom": 0.52, "dimensions_of_bonding": 3, "is_polar": false, "nearest_neighbours_Å": {"Lu–Te": 3.0}, "neighbours": {"Lu": "6 Te at 3.00 Å [LuTe₆ octahedron]", "Te": "6 Lu at 3.00 Å"}, "lowest_mixture_of_other_formulas": [{"formula": "Lu3Te4", "space_group": "C2/m", "share_of_atoms": 0.761, "formation_energy_eV_per_atom": -1.51, "structure_is_from": "our own calculations"}, {"formula": "Lu8Te3", "space_group": "C2/m", "share_of_atoms": 0.239, "formation_energy_eV_per_atom": -0.758, "structure_is_by_analogy": true}], "energy_above_that_mixture_meV_per_atom": 68}, "measured": ["Measured at an unlisted temperature: a = 5.961 Å (Atti della Accademia Nazionale dei Lincei, Classe di Fisiche, Matematiche e Naturali, Rendiconti 37, 160, 1964; COD 1538178). The relaxed volume is 1.5% larger.", "Measured: volume 26.48 Å³/atom (diffraction)."], "structure": {"cell": {"a": 5.99}, "sites": [["Lu", "4a", 0, 0, 0], ["Te", "4b", 0.5, 0.5, 0.5]], "relaxed_in": "r²SCAN+rVV10", "before_relaxation": {"source": "a measured one from the Crystallography Open Database", "space_group": "Fm-3m", "cell": {"a": 5.961}, "sites": [["Lu", "4a", 0, 0, 0], ["Te", "4b", 0.5, 0.5, 0.5]]}}, "notes_on_the_results": {"notes": ["Through its 6 Te, Lu shares edges with 12 Lu, and corners with 6 Lu (Lu–Te–Lu 180°).", "Another structure of this formula, one from the Materials Project in space group P-6m2, lies 62 meV per atom below the crystal. That structure has a formation energy of −1.324 eV per atom and 27.2 Å³ per atom, and is listed with 2 atoms in its primitive cell. On its own mesh of k-points, that structure's gap is zero in r²SCAN+rVV10 (a full calculation may find another magnetic order, and a gap that differs by about 1 eV).", "The relaxed crystal is itself among the listed phases, one from the Materials Project, and the Materials Project or the COD lists a sample in its space group.", "No lower state came from starting with parallel spins."]}, "run_times": {"relaxation_and_ground_state": ["Our DFT code, r²SCAN+rVV10 single point, 4 runs (2 atoms): from 5 s (1,024 k-points, light settings) to 7 s (1,024 k-points, spin-polarised, light settings) on 4 vCPUs (AMD EPYC), summing to 24 s.", "Our DFT code, r²SCAN+rVV10 relaxation, 2 runs (2 atoms, 4 steps): 8 s (12×12×12 k-mesh) and 12 s (16×16×16 k-mesh) on 4 vCPUs (AMD EPYC).", "Our DFT code, r²SCAN+rVV10 single point with band energies (2 atoms, 9×9×9 k-mesh, bands at 145 k-points): 6 s on 4 vCPUs (AMD EPYC).", "Our DFT code, r²SCAN+rVV10 single point with density of states (2 atoms, 14×14×14 k-mesh): 7 s on 4 vCPUs (AMD EPYC).", "Our DFT code, r²SCAN+rVV10+SOC single point with density of states (2 atoms, 14×14×14 k-mesh): 7 s on 16 vCPUs (AMD EPYC).", "Together these used 5.7 vCPU-minutes."]}}